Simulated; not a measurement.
{"material": "amorphous Ti₅₈Nb₂₃Bi₁₄Si₅ oxide", "family": "optical oxide films and glasses", "design": {"base": "Ti", "second": "Nb", "second_percent": 23, "third": "Si", "third_percent": 5, "fourth": "Bi", "fourth_percent": 14}, "nominal_atomic_percent": {"Bi": 4.6, "Nb": 7.55, "O": 67.16, "Si": 1.64, "Ti": 19.05}, "method": "One cell of this glass, which learned potentials quenched from the melt and DFT then relaxed. One cell's values scatter about the glass's. Springs kept the hot anions from pairing. So fast a quench leaves more disorder than a real glass has, and the composition may really crystallise or unmix. VASP then calculated the cells in r²SCAN+rVV10 at one k-point, without spin. A cell counts as relaxed if no force is over 0.15 eV/Å. A learned potential proposes how the ions follow a strain or a field, and directions in which it slides are pinned. That can leave one cell's modulus a fifth too high. The moduli are Voigt's averages, an upper bound. Neighbours are counted within 1.32 times the cation's usual distance to its three nearest anions, and their means are over the cations. The mean bond length averages each kind of bond's median. The formation energy is from the elements' crystals and molecules, whose runs had their own cutoff and k-meshes, with no correction. The electrons' responses are plain r²SCAN's. The spectrum is of independent electrons on a finer mesh, with the empty bands raised by HSE06's shift. Tauc's line is fitted where α is 30,000 to 200,000 per cm, and no gap is given where it ends well below the cells' lowest transitions. The index is at 633 nm, from ε∞ in a finite field, with that spectrum's dispersion.", "check_against_measurements": {"summary": "Against measurements on dense films and bulk glasses of oxides and oxynitrides, this method's mean error, and its root-mean-square error in a change, were: density 1% low and 5% (45 cases); Young's modulus 18% low and 21% (29 cases); index 1% high and 3% (34 cases); dielectric constant κ 3% low and 37% (76 cases); Tauc gap 13% low and 23% (31 cases, and 1 with no value). Over amorphous materials of all sorts, they were 1% high and 2% for 50 bond lengths, and 1% high and 13% for 53 coordination numbers. No formation energy or thermal conductivity was compared.", "properties": {"density": {"bar": "met", "least_change_taken_as_resolved": "12%"}, "Young's modulus": {"bar": "missed, with an error in a change of 21% (23% among films), against a bar of 11% and 64% for predicting no change", "least_change_taken_as_resolved": "26%"}, "refractive index": {"bar": "missed, with an error in a change of 4.1% among films, against a bar of 3.5% and 19% for predicting no change", "least_change_taken_as_resolved": "7%"}, "dielectric constant κ": {"bar": "missed, with an error in a change of 37% (45% among films), against a bar of 15% and 90% for predicting no change", "least_change_taken_as_resolved": "57%"}, "Tauc gap": {"bar": "missed, with an error in a change of 23%, against a bar of 9% and 39% for predicting no change", "least_change_taken_as_resolved": "26%"}, "mean bond length": {"bar": "missed, with an error in a change of 2.7% among films, against a bar of 2% and 22% for predicting no change", "least_change_taken_as_resolved": "4%"}, "mean coordination number": {"bar": "missed, with an error in a change of 13% (15% among films), against a bar of 10% and 69% for predicting no change", "least_change_taken_as_resolved": "17%"}}}, "atoms_in_the_cell": {"Bi": 5, "Nb": 7, "O": 67, "Si": 2, "Ti": 19}, "density_g_per_cm3": 4.909, "youngs_modulus_gpa": 99.036, "mean_coordination": 5.545, "mean_bond_length_angstrom": 1.999, "formation_energy_ev_per_atom": -2.929, "static_dielectric_constant": 30.679, "refractive_index": 2.329, "tauc_gap_ev": 3.923, "bulk_modulus_gpa": 83.64, "shear_modulus_gpa": 38.013, "electronic_dielectric_constant": 5.109, "hse06_gap_between_levels_at_gamma_ev": 3.857, "failures": [], "structure_from_the_learned_potential": {"cubic_cell_side_angstrom": 10.8, "positions_angstrom": {"Bi": [[9.577, 2.764, 9.434], [2.462, 9.011, 8.291], [1.329, 1.817, 3.986], [0.449, 6.843, 2.301], [4.422, 0.689, 5.972]], "Nb": [[2.108, 9.994, 0.827], [1.218, 1.118, 7.124], [9.644, 9.91, 2.395], [5.481, 7.972, 6.451], [8.149, 6.02, 7.985], [5.418, 5.831, 1.441], [5.446, 9.241, 0.085]], "O": [[1.454, 4.262, 9.469], [3.737, 6.347, 2.198], [2.37, 0.515, 5.397], [5.828, 6.128, 3.44], [4.22, 9.416, 6.397], [3.393, 9.765, 2.212], [0.895, 9.605, 10.068], [0.768, 10.03, 7.203], [4.741, 0.278, 0.159], [1.408, 5.837, 0.714], [3.744, 1.38, 3.194], [9.176, 9.616, 8.417], [9.116, 7.126, 6.89], [1.884, 5.428, 6.982], [3.468, 2.791, 9.435], [8.305, 3.957, 0.451], [3.053, 0.381, 8.288], [10.438, 3.787, 3.494], [3.834, 4.124, 4.039], [8.295, 1.439, 8.006], [0.208, 2.954, 0.68], [6.921, 9.485, 6.88], [6.904, 8.147, 4.764], [0.501, 1.674, 8.732], [9.353, 9.542, 5.563], [6.048, 9.366, 1.781], [2.49, 2.687, 6.918], [2.082, 1.011, 0.497], [5.83, 3.996, 1.757], [9.317, 9.864, 0.625], [4.594, 5.03, 10.596], [9.103, 8.153, 2.97], [7.28, 6.545, 1.481], [8.513, 5.635, 4.168], [6.954, 5.111, 9.481], [5.905, 2.711, 4.318], [5.549, 10.486, 4.287], [3.096, 3.306, 1.478], [6.898, 9.622, 9.837], [4.269, 5.035, 8.149], [6.111, 1.44, 2.174], [3.376, 9.088, 10.437], [8.374, 2.507, 2.472], [9.808, 5.253, 9.518], [0.165, 7.679, 8.643], [8.448, 3.197, 5.062], [0.097, 1.763, 5.813], [4.809, 7.849, 8.29], [6.604, 6.434, 7.058], [8.267, 7.245, 9.528], [10.542, 5.071, 5.664], [0.015, 0.513, 2.956], [8.277, 1.412, 10.733], [8.559, 4.137, 7.488], [8.113, 10.701, 3.374], [5.246, 7.321, 0.053], [5.89, 2.507, 10.176], [9.661, 5.454, 1.699], [6.056, 3.178, 7.474], [10.198, 7.277, 0.264], [0.718, 7.595, 5.943], [0.765, 9.084, 1.9], [4.35, 6.9, 5.476], [1.939, 5.997, 4.359], [2.477, 6.768, 9.346], [5.714, 0.568, 8.282], [7.431, 0.979, 5.616]], "Si": [[9.471, 4.403, 4.663], [1.064, 6.022, 5.741]], "Ti": [[8.646, 5.945, 0.093], [4.199, 6.474, 9.405], [2.11, 2.902, 0.139], [0.75, 6.081, 9.88], [7.458, 10.525, 8.31], [7.624, 2.666, 6.786], [4.442, 1.171, 9.404], [9.725, 3.617, 1.768], [4.912, 10.768, 2.658], [10.018, 8.791, 9.866], [5.595, 3.989, 9.148], [10.282, 8.588, 6.886], [7.359, 1.796, 3.869], [7.692, 9.906, 5.088], [4.636, 2.954, 2.887], [7.533, 6.927, 3.432], [7.169, 2.404, 0.814], [2.611, 4.093, 8.0], [3.797, 5.906, 3.992]]}}, "structure_relaxed_by_dft": {"cubic_cell_side_angstrom": 10.808, "positions_angstrom": {"Bi": [[9.611, 2.771, 9.443], [2.367, 8.983, 8.38], [1.364, 1.832, 3.994], [0.411, 6.84, 2.334], [4.444, 0.722, 6.014]], "Nb": [[2.093, 10.003, 0.848], [1.225, 1.118, 7.123], [9.667, 9.921, 2.403], [5.475, 7.986, 6.459], [8.176, 6.028, 7.992], [5.409, 5.834, 1.427], [5.434, 9.251, 0.086]], "O": [[1.453, 4.264, 9.482], [3.746, 6.361, 2.199], [2.37, 0.519, 5.416], [5.84, 6.136, 3.43], [4.28, 9.425, 6.328], [3.407, 9.759, 2.204], [0.907, 9.587, 10.089], [0.717, 10.059, 7.22], [4.762, 0.294, 0.147], [1.393, 5.83, 0.734], [3.741, 1.38, 3.183], [9.164, 9.598, 8.416], [9.137, 7.137, 6.897], [1.869, 5.467, 7.028], [3.476, 2.794, 9.448], [8.332, 3.928, 0.422], [3.081, 0.382, 8.257], [10.457, 3.793, 3.501], [3.822, 4.128, 4.029], [8.311, 1.439, 8.016], [0.198, 2.945, 0.679], [6.931, 9.493, 6.877], [6.889, 8.161, 4.752], [0.591, 1.697, 8.76], [9.345, 9.557, 5.528], [6.045, 9.364, 1.781], [2.522, 2.716, 6.913], [2.093, 1.011, 0.501], [5.83, 3.993, 1.756], [9.353, 9.861, 0.625], [4.609, 5.021, 10.589], [9.107, 8.157, 2.96], [7.278, 6.536, 1.468], [8.529, 5.643, 4.171], [6.986, 5.131, 9.514], [5.892, 2.713, 4.314], [5.611, 10.548, 4.285], [3.089, 3.311, 1.465], [6.887, 9.616, 9.826], [4.285, 5.033, 8.145], [6.115, 1.43, 2.171], [3.377, 9.107, 10.462], [8.35, 2.541, 2.477], [9.82, 5.248, 9.529], [0.18, 7.686, 8.673], [8.456, 3.199, 5.066], [0.098, 1.805, 5.84], [4.797, 7.871, 8.298], [6.624, 6.445, 7.099], [8.311, 7.268, 9.538], [10.553, 5.076, 5.679], [0.041, 0.506, 2.95], [8.28, 1.387, 10.752], [8.57, 4.138, 7.499], [8.136, 10.727, 3.375], [5.243, 7.32, 0.046], [5.911, 2.524, 10.171], [9.636, 5.44, 1.709], [6.065, 3.171, 7.472], [10.185, 7.254, 0.283], [0.7, 7.619, 5.945], [0.765, 9.063, 1.926], [4.369, 6.869, 5.491], [1.946, 6.002, 4.386], [2.493, 6.773, 9.388], [5.719, 0.578, 8.261], [7.433, 0.989, 5.631]], "Si": [[9.483, 4.406, 4.673], [1.061, 6.044, 5.767]], "Ti": [[8.641, 5.93, 0.104], [4.22, 6.477, 9.394], [2.103, 2.898, 0.124], [0.753, 6.074, 9.9], [7.455, 10.537, 8.312], [7.641, 2.667, 6.791], [4.429, 1.165, 9.396], [9.73, 3.607, 1.777], [4.918, 10.781, 2.663], [9.972, 8.754, 9.877], [5.628, 4.0, 9.145], [10.256, 8.634, 6.85], [7.345, 1.796, 3.871], [7.66, 9.917, 5.065], [4.633, 2.968, 2.876], [7.533, 6.929, 3.427], [7.166, 2.383, 0.809], [2.62, 4.104, 8.011], [3.797, 5.913, 3.999]]}}, "run_times": ["melt and quench on the learned potential PET-MAD-S 1.6 (with VASP's single points, to correct its pressure), 6 runs (97 to 101 atoms): 4,281 to 7,435 s each on 4 vCPUs (AMD EPYC, Intel Xeon).", "r²SCAN+rVV10 relaxation in VASP, 6 runs (97 to 101 atoms): 313 to 6,609 s each on 16 vCPUs (AMD EPYC, Intel Xeon).", "r²SCAN response to a field in VASP, 4 runs (98 to 101 atoms): 1,434 to 3,297 s each on 16 vCPUs (AMD EPYC, Intel Xeon).", "r²SCAN response to a field in VASP (again, by damped steps, as the Born charges had missed their sum rule), 3 runs (100 to 101 atoms): 1,854 to 2,518 s each on 16 vCPUs (Intel Xeon).", "r²SCAN+rVV10 force constants in VASP, 4 runs (98 to 101 atoms): 707 to 1,946 s each on 16 vCPUs (AMD EPYC, Intel Xeon).", "r²SCAN+rVV10 elastic constants in VASP, 6 runs (97 to 101 atoms): 971 to 3,673 s each on 16 vCPUs (AMD EPYC, Intel Xeon).", "HSE06 levels in VASP, 4 runs (98 to 101 atoms): 234 to 375 s each on 16 vCPUs (AMD EPYC, Intel Xeon).", "r²SCAN optical spectrum in VASP, 4 runs (98 to 101 atoms): 526 to 1,104 s each on 16 vCPUs (AMD EPYC, Intel Xeon)."]}